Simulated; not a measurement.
{"formula": "Fe2Pd5Cu", "space_group": "I4/mmm", "property": "Bader charges", "method": {"name": "r²SCAN, with Bader's analysis of the density", "program": "our DFT code", "known_error": "In our tests on over 100 crystals, our DFT code's and VASP's mean charges of an element differed by 0.01 e in the median, and by about 0.3 e at most, in perchlorates, where our DFT code's match a calculation with all the electrons."}, "notes": ["Sites are numbered by element in the order of the structure's list, and are given only where an element's atoms differ by 0.05 e or more.", "A Bader charge is not an oxidation state: in a salt it's usually smaller, and in an alloy it also counts how the atoms share the space.", "Our own script averages the atoms' charges, and gives any maximum of the density on a bond between two like atoms of a non-metal or metalloid to those atoms.", "Electrons between the atoms, as in an electride, count as an atom's unless the density has a maximum there.", "The remaining notes are on the crystal's structure and ground state.", "r²SCAN puts the magnetic metals Cr, Fe and Co too low in energy beside many of their compounds, so one that has been made can seem unstable, most of all where that element is among its competing phases.", "r²SCAN can give a metal moments that are too large, or that the real one lacks, and can choose the wrong order."], "structure": {"cell": {"a": 5.541, "c": 7.296}, "sites": [["Fe", "4c", 0, 0.5, 0], ["Pd", "2a", 0, 0, 0], ["Pd", "8f", 0.25, 0.25, 0.25], ["Cu", "2b", 0, 0, 0.5]], "relaxed_in": "r²SCAN", "starting_structure": "a calculated one from the Alexandria database"}, "values": {"mean_charges_e": {"Fe": 0.82, "Pd": -0.35, "Cu": 0.13}, "charges_of_unlike_sites_e": {"Pd1": -0.27, "Pd2": -0.37}, "mean_basin_volumes_Å3": {"Fe": 10.8, "Pd": 15.7, "Cu": 11.8}}, "ground_state": {"method": "r²SCAN", "program": "our DFT code", "energy_above_hull_meV_per_atom": 21, "magnetic_order": "antiferromagnetic"}, "run_times": {"this_property": ["Our DFT code, r²SCAN single point with Bader charges (16 atoms, 392 k-points, spin-polarised): 72 s on 16 vCPUs (Intel Xeon)."]}}